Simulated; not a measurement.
{"formula": "AuBe5", "space_group": "F-43m", "property": "phonon spectrum", "method": {"name": "harmonic phonons by finite displacements in r²SCAN", "program": "The DFT code for the forces and phonopy 4.13 for the interpolation, with our own scripts for the force constants and sums", "known_error": "In our tests on crystals that r²SCAN makes metals without moments, the entropy at 298 K was typically 2% from the measured one and at worst 13% too low (13 crystals), the highest optical frequency at Γ, without any longitudinal shift, typically 4% and at worst 14% (14), and the zone's boundary wasn't tested."}, "notes": ["The force constants are from frozen waves at 6 distinct wavevectors, on a superlattice that is at least 12 Å across.", "The electrons are smeared by 0.15 eV, which weakens any anomaly that comes from the Fermi surface.", "The sums over the modes are given whether or not the crystal survives to each temperature, and leave out anharmonicity, thermal expansion and the electrons' part.", "The k-points can move a metal's low modes far: in our tests a denser mesh raised one by half in one metal, and made a large imaginary one real in another.", "An instability that the Fermi surface causes between the calculated wavevectors could be missed, as could a weak one to a uniform strain.", "The Debye temperature is that of a Debye spectrum with the same mean frequency, and can lie far from the usual one, which rests on the sound waves.", "The dispersion's lines are in the reciprocal axes of the conventional cell, and run from Γ up to the wave that doubles the primitive cell. A point with * is interpolated, which is least sure for the lowest branches, and can make a real mode imaginary.", "The values leave out spin–orbit coupling."], "structure": {"cell": {"a": 6.099}, "sites": [["Au", "4a", 0, 0, 0], ["Be", "4c", 0.25, 0.25, 0.25], ["Be", "16e", 0.6247, 0.6247, 0.6247]], "relaxed_in": "r²SCAN", "starting_structure": "a measured one from the Crystallography Open Database"}, "values": {"has_imaginary_modes": false, "highest_frequency_cm-1": 825, "optical_frequencies_at_gamma_cm-1": [231, 231, 231, 337, 337, 337, 344, 344, 344, 546, 546, 685, 685, 685, 825], "frequencies_at_zone_boundary_cm-1": {"L": [92, 97, 97, 284, 284, 309, 309, 325, 345, 437, 437, 475, 490, 490, 608, 653, 653, 771], "X": [98, 98, 101, 297, 297, 344, 347, 347, 442, 446, 457, 457, 514, 553, 583, 583, 717, 745]}, "dispersion_cm-1": {"(ζ, 0, 0)": {"ζ = 0": [0, 0, 0, 231, 231, 231, 337, 337, 337, 344, 344, 344, 546, 546, 685, 685, 685, 825], "ζ = 1/4*": [50, 50, 77, 243, 243, 265, 340, 340, 343, 351, 354, 354, 536, 554, 674, 674, 690, 816], "ζ = 1/2": [80, 80, 102, 270, 270, 323, 345, 345, 374, 384, 386, 386, 511, 569, 645, 645, 702, 790], "ζ = 3/4*": [94, 94, 103, 290, 290, 339, 347, 347, 407, 431, 431, 466, 479, 569, 606, 606, 713, 760], "ζ = 1": [98, 98, 101, 297, 297, 344, 347, 347, 442, 446, 457, 457, 514, 553, 583, 583, 717, 745]}, "(ζ, ζ, 0)": {"ζ = 0": [0, 0, 0, 231, 231, 231, 337, 337, 337, 344, 344, 344, 546, 546, 685, 685, 685, 825], "ζ = 1/4*": [65, 74, 87, 254, 255, 288, 332, 343, 350, 354, 357, 381, 534, 553, 665, 677, 681, 808], "ζ = 1/2": [89, 99, 100, 295, 295, 314, 329, 357, 366, 383, 397, 485, 499, 550, 633, 644, 671, 772], "ζ = 3/4*": [95, 97, 99, 291, 304, 331, 336, 368, 394, 417, 420, 488, 512, 551, 602, 613, 694, 746], "ζ = 1": [98, 98, 101, 297, 297, 344, 347, 347, 442, 446, 457, 457, 514, 553, 583, 583, 717, 745]}, "(ζ, ζ, ζ)": {"ζ = 0": [0, 0, 0, 231, 231, 231, 337, 337, 337, 344, 344, 344, 546, 546, 685, 685, 685, 825], "ζ = 1/8*": [48, 48, 64, 240, 240, 257, 336, 336, 345, 349, 352, 352, 545, 545, 681, 681, 681, 818], "ζ = 1/4*": [79, 79, 91, 260, 260, 307, 333, 333, 347, 375, 375, 385, 539, 539, 665, 670, 670, 800], "ζ = 3/8*": [93, 93, 94, 277, 277, 320, 320, 325, 347, 409, 409, 442, 516, 516, 632, 658, 658, 780], "ζ = 1/2": [92, 97, 97, 284, 284, 309, 309, 325, 345, 437, 437, 475, 490, 490, 608, 653, 653, 771]}}, "density_of_states": {"bin_width_cm-1": 50, "percent_of_modes": [0, 15, 1, 0, 0, 9, 17, 12, 8, 6, 8, 2, 8, 7, 2, 4, 0]}, "mean_frequency_cm-1": 403, "mean_frequency_by_element_cm-1": {"Au": 98, "Be": 464}, "debye_temperature_of_the_mean_frequency_K": 774, "widest_gap_cm-1": 127, "branch_groups": [{"branches": 3, "range_cm-1": [0, 104], "kinetic_energy_percent": {"Au": 98}}, {"branches": 11, "range_cm-1": [231, 572], "kinetic_energy_percent": {"Be": 99}}, {"branches": 3, "range_cm-1": [583, 717], "kinetic_energy_percent": {"Be": 100}}, {"branches": 1, "range_cm-1": [732, 825], "kinetic_energy_percent": {"Be": 100}}], "zero_point_energy_meV_per_atom": 75.0, "vibrational_free_energy_meV_per_atom": {"50 K": 75, "100 K": 74, "200 K": 66, "298 K": 52, "600 K": -24, "1000 K": -180}, "vibrational_entropy_J_per_K_mol_atoms": {"50 K": 1.2, "100 K": 3.9, "200 K": 10.4, "298 K": 16.7, "600 K": 31.1, "1000 K": 43.2}, "isochoric_heat_capacity_J_per_K_mol_atoms": {"50 K": 2.5, "100 K": 5.9, "200 K": 13.4, "298 K": 18.0, "600 K": 22.8, "1000 K": 24.1}, "isochoric_specific_heat_at_298_K_J_per_g_K": 0.445, "mean_on_site_force_constant_N_per_m": {"Au": 129, "Be": 127}, "rms_displacement_along_one_axis_at_298_K_Å": {"Au": 0.067, "Be": 0.083}, "rms_displacement_along_one_axis_at_0_K_Å": {"Au": 0.03, "Be": 0.067}}, "ground_state": {"method": "r²SCAN", "program": "dft", "energy_above_hull_meV_per_atom": 0, "magnetic_order": "none"}, "notes_on_the_results": {"notes": ["The zone's boundary is listed only where a wave doubles the cell. The softest mode there has 100% of its kinetic energy on Au, and moves the atoms mostly along the wavevector. Au moves furthest."]}, "run_times": {"this_property": ["r²SCAN single point (6 atoms, 12×12×12 k-mesh): 6 s on 4 vCPUs (AMD EPYC).", "r²SCAN single point, 24 runs: from 8 s (12 atoms, 864 k-points) to 48 s (24 atoms, 432 k-points) on 16 vCPUs, summing to 8.6 min.", "phonopy, phonon spectrum and thermal properties from given force constants (6 atoms): 2 s on 4 vCPUs (Intel Xeon).", "phonopy, phonon density of states from given force constants (6 atoms): 1 s on 4 vCPUs (Intel Xeon).", "phonopy, phonon dispersion from given force constants (6 atoms): 2 s on 4 vCPUs (Intel Xeon).", "Together these used 2.3 vCPU-hours."]}}